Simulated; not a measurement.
{"formula": "Pd2HfGa", "space_group": "Fm-3m", "property": "relaxed structure and ground state", "method": {"name": "PBE", "program": "VASP 6.6.1", "in_general": "The crystal is relaxed with density functional theory in VASP, a plane-wave PAW code, using PBE, a GGA functional, with spin. DFT starts from a learned potential's guess (PET-MAD or PET-OMat) where that lies near the starting structure, and from the starting structure too where the guess goes far. A few collinear magnetic orders are tried wherever a moment survives, and the relaxation keeps the starting symmetry unless such an order lowers it. All this is at 0 K, for perfectly ordered crystals, without zero-point energy, spin–orbit coupling, a Hubbard U or long-range dispersion forces. VASP gives the energies, forces and stresses, and our own optimiser moves the atoms and the cell, with the stress corrected for the finite cutoff."}, "structure": {"cell": {"a": 6.427}, "sites": [["Pd", "8c", 0.25, 0.25, 0.25], ["Hf", "4a", 0, 0, 0], ["Ga", "4b", 0.5, 0.5, 0.5]], "relaxed_in": "PBE", "starting_structure": "a calculated one from the Alexandria database", "before_relaxation": {"space_group": "Fm-3m", "cell": {"a": 6.421}, "sites": [["Pd", "8c", 0.25, 0.25, 0.25], ["Hf", "4a", 0, 0, 0], ["Ga", "4b", 0.5, 0.5, 0.5]]}}, "values": {"volume_Å3_per_atom": 16.6, "density_g_per_cm3": 11.53, "formation_energy_eV_per_atom": -0.722, "band_gap_eV": 0.0, "magnetic_order": "none"}, "notes_on_the_results": {"notes": ["Relaxed Pd₂HfGa: space group Fm-3m, 4 atoms in the primitive cell, 16.60 Å³ per atom, 11.53 g/cm³", "Neighbours: Pd has 4 Ga at 2.78 Å, 4 Hf at 2.78 Å and 6 Pd at 3.21 Å. Hf has 8 Pd at 2.78 Å and 6 Ga at 3.21 Å. Ga has 8 Pd at 2.78 Å and 6 Hf at 3.21 Å.", "Formation energy: −0.722 eV per atom, from fcc Pd (space group Fm-3m, ferromagnetic in PBE, unlike the real metal), hcp Hf (space group P6_3/mmc) and α-Ga (space group Cmce).", "Magnetism: no moments. No lower state came from starting with parallel spins.", "Band gap (PBE): none, so it is a metal. The density of states at the Fermi level, averaged over about 0.1 eV, is 0.58 per eV per atom."]}, "run_times": {"this_calculation": ["The learned potential PET-MAD, first guess at the structure, which DFT may not use (4 atoms): 13 s on 4 vCPUs (Intel Xeon).", "VASP, PBE single point, 3 runs (4 atoms, light settings): from 14 s (7×7×7 k-mesh, spin-polarised) to 17 s (4×4×4 k-mesh, spin-polarised) on 16 vCPUs, summing to 45 s.", "The learned potential PET-OMat, finite-difference Hessian to precondition DFT's relaxation, 2 runs (4 atoms): 8 to 9 s each on 4 vCPUs (Intel Xeon).", "VASP, PBE relaxation, 2 runs (4 atoms, 2 steps): 28 s (12×12×12 k-mesh) and 41 s (7×7×7 k-mesh) on 16 vCPUs.", "VASP, PBE single point with band energies (4 atoms, 9×9×9 k-mesh, bands at 72 k-points): 47 s on 16 vCPUs (AMD EPYC).", "Together these used 45 vCPU-minutes."]}}